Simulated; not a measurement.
{"formula": "ThCu2Si2", "space_group": "I4/mmm", "property": "orbital make-up of the electronic states", "method": {"name": "r²SCAN, with Löwdin's projections of the states", "program": "our DFT code", "known_error": "In our tests on 61 crystals, our DFT code and VASP agreed within 0.05 eV on a centre and 1 point on a share nine times in ten, but another choice of orbitals often changes a share by 10 to 60% of itself, and typically moves a centre by 0.1 eV, or by 0.3 for an early metal's d and 0.7 for a metal's p."}, "notes": ["Our DFT code projects the states on free atoms' orbitals, made orthogonal by Löwdin's method, and our own script averages over energy, so counts and shares are approximate.", "A shell's centre is the mean energy of the middle 80% of its filled states, over all its element's atoms, and its marks are the means around their 10% and 90% points. Its count includes its share of the bonds, so a formally empty shell has one too.", "Energies are from the Fermi level, and states are counted down to −12 eV, or −17 for Th 6d and Si 3p. A shell may have gaps between its marks, so its centre is a mean and needn't be a level. Weight in a distant band can pull a mark far out, and the centre too.", "Densities of states are of both spins, and are converged to about 5%, except beside narrow peaks and in dips. Those at the Fermi level are averaged over about 0.1 eV, so beside a steep edge they take in its tail.", "The rest of the states lies in shells that aren't named, such as most elements' outer s, or in no orbital, as between the atoms. Most metals' empty p shells aren't projected on, so their neighbours' counts and shares take in part of that weight.", "The d shell of Th is wide enough to take in part of the neighbours' states, so its weight in the filled states and at the Fermi level can be too high.", "The f shell of Th is empty in the free atom, so its count is mixed in from other states, and its weight in the filled states and at the Fermi level depends much on the projection.", "These states are calculated without spin–orbit coupling, which would split Th 5f and Th 6d."], "caution": "The crystal's structure or ground state is in some doubt; see the notes after the results.", "values": {"filled_shells": {"Th 6d": {"electrons_per_atom": 3.0, "centre_eV": -3.47, "lower_mark_eV": -8.6, "upper_mark_eV": -0.9}, "Th 5f": {"electrons_per_atom": 0.6, "centre_eV": -2.19, "lower_mark_eV": -5.9, "upper_mark_eV": -0.2}, "Cu 3d": {"electrons_per_atom": 9.7, "centre_eV": -4.14, "lower_mark_eV": -5.1, "upper_mark_eV": -2.8}, "Si 3p": {"electrons_per_atom": 3.1, "centre_eV": -3.84, "lower_mark_eV": -6.9, "upper_mark_eV": -1.3}}, "states_at_the_fermi_level_per_eV_per_atom": 0.27, "mean_states_per_eV_per_atom_in_ranges_from_the_fermi_level": {"−1.5 to 0 eV": 0.29, "−0.3 to 0 eV": 0.27, "0 to 0.3 eV": 0.24, "0 to 1.5 eV": 0.54}, "shares_at_the_fermi_level_percent": {"Th 6d": 27, "Si 3p": 26, "Th 5f": 22, "Cu 3d": 11, "the rest": 14}, "states_at_the_fermi_level_per_eV_per_atom_of_its_element": {"Th 6d": 0.36, "Th 5f": 0.3, "Cu 3d": 0.071, "Si 3p": 0.17}}, "structure": {"cell": {"a": 4.118, "c": 9.747}, "sites": [["Th", "2a", 0, 0, 0], ["Cu", "4d", 0, 0.5, 0.25], ["Si", "4e", 0, 0, 0.3773]], "relaxed_in": "r²SCAN", "starting_structure": "a calculated one from the Materials Project"}, "ground_state": {"method": "r²SCAN", "program": "our DFT code", "energy_above_hull_meV_per_atom": 0, "magnetic_order": "none"}, "notes_on_the_results": {"notes": ["Within 1.5 eV of the Fermi level the density of states, per eV and atom and averaged over about 0.1 eV, is highest (0.93) at +1.35 eV. Within 1.5 eV of the Fermi level it is lowest (0.16) at −0.45 eV.", "The remaining notes are on the crystal's structure and ground state.", "Learned potentials relaxed some other structures of this formula and put them higher, and DFT didn't calculate them, so one may still be lower."]}, "run_times": {"this_property": ["Our DFT code, r²SCAN single point with density of states (5 atoms, 9×9×9 k-mesh, 17×17×17 k-mesh for the density of states): 25 s on 4 vCPUs (AMD EPYC)."]}}